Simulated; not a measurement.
{"material": "amorphous SiO₂/largely crystalline HfO₂ with an oxide layer of 50% Be and 50% Ge", "family": "dipole layers between amorphous silica and largely crystalline hafnia", "design": {"dopant": "Be", "codopant": "Ge", "share": 50}, "added_cations_1e14_per_cm2": {"Be": 3.63, "Ge": 3.63}, "method": "Learned potentials made this structure. NEP89 quenched the two films, and PET-MAD relaxed them, and then, with every mass set to 25 u, melted the middle of the stack at 5000 K, held it at 3200 K for 4.5 ps, cooled it to 1400 K in 9 ps and then to 100 K, and relaxed it. r²SCAN at 500 eV (PAW, Γ point, dipole correction) then relaxed it for up to 12 steps, towards 0.12 eV/Å. Atoms tagged 0 stayed where the potentials put them, and those tagged 2 moved as one body. The undoped stacks' and crystalline oxides' values were calculated beforehand in the DFT code, with the same PAW files. A threshold shift is the vacuum step of a blank, which is the same stack with a layer of HfO₂, less this stack's.", "check_against_measurements": "This method missed its check: for six elements, differences between mean shifts were 0.32 V off, where 0.25 was allowed and predicting no change gives 0.44. That supports a large change's direction, and not its size. The other quantities are unchecked. No measured shift was compared for Be. No measured shift was compared for Ge.", "limits": "There is no silicon channel, gate metal or fixed charge, and the layer was put at the interface by hand. The potentials have no explicit long-range electrostatics. PET-MAD's energies favour large dipoles more than r²SCAN's do, so it probably exaggerates differences between layers. The slab's free faces can set its gap. The melt's height is fixed by an assumed volume for each oxide, which the added thickness mostly repeats.", "note": "This is one small glass. Its step scatters from glass to glass by 0.6 to 1.2 V, depending on the layer, so only the mean of many is a prediction. A state's shares are as the DFT code divides it among the atoms, and another division would give other shares.", "zero_of_the_shifts": "The blank only adds HfO₂ to HfO₂, which should shift nothing, yet its vacuum step lies 0.26 ± 0.05 V from that of the stack with no layer, for an unknown cause. So the zero of these shifts is unsure by about that much, and those from the blank were mostly more negative than the measured ones.", "threshold_shift_of_all_cells_V": {"mean": 0.158, "standard_error": 0.072, "cells": 126, "mean_from_the_stack_with_no_layer": 0.423}, "r2SCAN": {"vacuum_step_hafnia_less_silica_eV": -2.106, "slab_gap_eV": 3.529, "highest_filled_state_shares": {"Si": 0.04, "O": 0.94, "Hf": 0.0, "Be": 0.02, "Ge": 0.0}, "lowest_empty_state_shares": {"Si": 0.0, "O": 0.4, "Hf": 0.6, "Be": 0.0, "Ge": 0.0}, "threshold_shift_V": 0.71, "largest_force_left_eV_per_angstrom": 0.765, "dopants": {"Be": {"effective_coordination_number": 2.9, "oxygen_bond_angstrom": 1.569, "share_of_its_oxygens_on_Si": 0.18, "share_of_its_oxygens_on_Hf": 0.73}, "Ge": {"effective_coordination_number": 4.57, "oxygen_bond_angstrom": 1.815, "share_of_its_oxygens_on_Si": 0.2, "share_of_its_oxygens_on_Hf": 0.53}}, "Si_O_Si_bridges": 45, "oxygens_on_one_Si": 6, "O_O_bonds": 0}, "structure_from_the_learned_potentials": {"cell_angstrom": [10.5, 10.5, 28.0], "elements": "Si O O Si O O O O O O O O O O Si O O O O Si O Si O Si O O O Si O O Si O Si Si O O O O O Si O O Si Si Si Si Si O O O O O O Si Si O O O Si Si Si Si O O O O O O Si Si O O O O Hf O O Hf Hf O O Hf O O O O O Hf Hf O O Hf Hf O O Hf O O O O O Hf O O O Hf Hf Hf O O Hf O O O Hf O O O O O O O O Hf O Hf Hf Hf Hf O O O O O O O O Hf Hf Hf Hf O O O O O O Be O O Be O O Ge O O Ge O Ge Be O Be O Ge", "tags": "10011111001101001000000010101101100110010001010000011001001111001111100122122122222111111222112121112121222112121222112211221121211122121222111111111111111111111111", "positions_angstrom": [[5.408, 5.068, 9.736], [6.033, 1.217, 6.14], [3.886, 8.082, 8.456], [3.019, 3.204, 10.954], [0.821, 9.335, 11.665], [0.827, 6.604, 11.648], [9.881, 0.274, 9.924], [6.867, 4.53, 10.296], [4.447, 2.524, 7.867], [1.002, 2.716, 5.104], [3.555, 2.547, 12.318], [8.022, 2.449, 11.492], [8.086, 0.843, 7.826], [1.48, 7.945, 9.571], [3.244, 1.565, 8.396], [6.092, 9.52, 7.672], [1.731, 4.193, 11.209], [9.304, 9.105, 7.875], [6.905, 5.936, 5.869], [1.547, 9.244, 5.707], [5.449, 5.414, 8.119], [9.769, 4.477, 8.336], [0.288, 3.91, 7.236], [2.596, 6.413, 5.83], [7.69, 9.484, 10.03], [10.462, 9.365, 5.428], [9.44, 4.649, 11.389], [6.982, 0.121, 6.842], [3.634, 10.133, 19.141], [4.228, 4.084, 10.249], [2.14, 1.703, 5.718], [9.648, 8.18, 13.712], [4.631, 7.246, 11.76], [4.805, 9.402, 8.643], [7.857, 9.764, 5.774], [8.932, 3.382, 9.176], [3.168, 7.99, 11.593], [8.753, 5.523, 7.646], [1.642, 5.239, 5.232], [3.53, 2.334, 13.946], [5.622, 3.816, 5.968], [9.032, 7.354, 5.811], [8.516, 5.862, 6.082], [7.805, 1.27, 12.533], [4.952, 2.414, 6.316], [0.115, 0.3, 11.405], [9.152, 8.893, 6.24], [4.192, 6.049, 5.811], [2.104, 0.169, 5.166], [2.278, 7.878, 5.125], [9.487, 4.816, 5.221], [2.761, 2.027, 9.85], [10.435, 10.47, 15.302], [5.515, 5.344, 6.483], [2.284, 7.912, 8.208], [5.137, 9.729, 10.161], [2.138, 6.531, 7.385], [2.01, 1.713, 7.354], [8.734, 10.206, 8.942], [1.589, 7.982, 11.178], [0.452, 5.164, 10.942], [8.282, 3.792, 10.615], [3.814, 0.082, 8.234], [1.738, 9.137, 7.311], [0.235, 5.318, 9.345], [0.747, 1.622, 11.863], [5.099, 6.504, 10.408], [1.264, 1.375, 17.134], [6.425, 9.506, 11.084], [0.465, 4.179, 5.646], [3.65, 2.209, 5.369], [5.158, 6.892, 15.464], [7.344, 10.132, 22.83], [2.096, 3.12, 22.848], [7.644, 8.156, 18.807], [2.096, 10.125, 22.836], [4.539, 6.618, 22.896], [0.077, 10.185, 17.416], [5.968, 3.121, 21.356], [9.783, 3.124, 22.894], [7.343, 3.128, 22.824], [0.723, 10.126, 21.364], [9.785, 6.628, 22.887], [2.3, 1.473, 14.487], [6.388, 5.28, 16.989], [7.571, 9.783, 14.849], [6.603, 1.045, 16.777], [7.363, 4.843, 18.746], [10.338, 6.791, 17.5], [2.096, 6.628, 22.846], [4.54, 3.115, 22.891], [0.725, 3.127, 21.373], [2.303, 4.916, 18.716], [8.723, 6.39, 18.834], [10.109, 4.875, 21.078], [2.519, 8.454, 18.87], [2.132, 8.373, 20.884], [4.004, 8.41, 17.286], [9.288, 1.069, 18.082], [1.03, 10.057, 19.199], [7.38, 8.375, 20.879], [10.387, 2.954, 17.463], [10.107, 8.377, 21.072], [0.605, 4.853, 17.427], [2.135, 4.878, 20.891], [8.638, 8.376, 22.461], [3.388, 1.368, 22.469], [7.41, 1.557, 18.56], [0.987, 6.771, 19.202], [7.382, 4.883, 20.875], [2.649, 1.546, 18.76], [4.539, 10.118, 22.894], [6.184, 6.612, 19.263], [9.785, 10.126, 22.887], [8.635, 1.376, 22.458], [7.379, 1.376, 20.872], [9.276, 8.678, 17.792], [3.298, 5.52, 16.861], [10.108, 1.379, 21.074], [4.852, 1.369, 21.072], [6.55, 10.114, 19.021], [2.924, 7.816, 14.904], [4.857, 4.872, 21.081], [3.388, 8.368, 22.47], [6.311, 3.128, 19.232], [4.821, 6.586, 17.632], [8.635, 4.875, 22.461], [4.989, 10.246, 17.498], [5.97, 10.121, 21.361], [0.931, 3.036, 19.207], [8.501, 3.41, 17.962], [3.965, 1.32, 17.31], [2.132, 1.38, 20.884], [4.856, 8.369, 21.079], [3.501, 6.615, 19.159], [7.345, 6.627, 22.84], [9.17, 0.205, 12.597], [0.726, 6.626, 21.369], [5.974, 6.622, 21.366], [3.391, 4.869, 22.474], [3.583, 5.803, 14.688], [3.413, 3.884, 14.52], [3.44, 3.36, 18.904], [0.006, 2.728, 15.393], [10.052, 5.089, 13.897], [0.478, 6.931, 15.519], [5.083, 9.798, 15.478], [1.008, 1.434, 15.208], [6.627, 0.272, 12.069], [7.538, 1.712, 14.052], [1.625, 7.915, 15.642], [8.764, 6.26, 16.247], [7.582, 6.547, 14.17], [6.294, 0.669, 14.96], [5.908, 8.275, 12.029], [6.665, 7.902, 17.089], [9.423, 6.583, 14.494], [4.98, 1.696, 14.359], [6.992, 6.594, 15.802], [10.274, 3.777, 14.401], [1.353, 8.487, 17.123], [4.301, 8.416, 15.455], [4.398, 6.19, 12.956], [9.188, 9.774, 14.209]]}, "structure_after_r2SCAN": {"cell_angstrom": [10.5, 10.5, 28.0], "elements": "Si O O Si O O O O O O O O O O Si O O O O Si O Si O Si O O O Si O O Si O Si Si O O O O O Si O O Si Si Si Si Si O O O O O O Si Si O O O Si Si Si Si O O O O O O Si Si O O O O Hf O O Hf Hf O O Hf O O O O O Hf Hf O O Hf Hf O O Hf O O O O O Hf O O O Hf Hf Hf O O Hf O O O Hf O O O O O O O O Hf O Hf Hf Hf Hf O O O O O O O O Hf Hf Hf Hf O O O O O O Be O O Be O O Ge O O Ge O Ge Be O Be O Ge", "tags": "10011111001101001000000010101101100110010001010000011001001111001111100122122122222111111222112121112121222112121222112211221121211122121222111111111111111111111111", "positions_angstrom": [[5.413, 5.083, 9.713], [6.033, 1.217, 6.14], [3.886, 8.082, 8.456], [3.048, 3.241, 10.907], [0.9, 9.303, 11.683], [0.867, 6.564, 11.627], [9.936, 0.302, 9.986], [6.808, 4.418, 10.29], [4.447, 2.524, 7.867], [1.002, 2.716, 5.104], [3.706, 2.58, 12.205], [8.108, 2.358, 11.41], [8.086, 0.843, 7.826], [1.481, 7.948, 9.572], [3.244, 1.565, 8.396], [6.092, 9.52, 7.672], [1.654, 4.068, 11.25], [9.304, 9.105, 7.875], [6.905, 5.936, 5.869], [1.547, 9.244, 5.707], [5.449, 5.414, 8.119], [9.769, 4.477, 8.336], [0.288, 3.91, 7.236], [2.596, 6.413, 5.83], [7.717, 9.527, 10.03], [10.462, 9.365, 5.428], [9.384, 4.641, 11.343], [6.982, 0.121, 6.842], [3.933, 10.054, 18.97], [4.13, 4.207, 10.165], [2.14, 1.703, 5.718], [9.817, 8.044, 13.577], [4.707, 7.22, 11.728], [4.805, 9.402, 8.643], [7.857, 9.764, 5.774], [8.922, 3.361, 9.137], [3.222, 7.926, 11.564], [8.753, 5.523, 7.646], [1.642, 5.239, 5.232], [3.702, 2.265, 13.827], [5.622, 3.816, 5.968], [9.032, 7.354, 5.811], [8.516, 5.862, 6.082], [7.841, 1.192, 12.454], [4.952, 2.414, 6.316], [0.039, 0.183, 11.536], [9.152, 8.893, 6.24], [4.192, 6.049, 5.811], [2.104, 0.169, 5.166], [2.278, 7.878, 5.125], [9.487, 4.816, 5.221], [2.739, 2.025, 9.853], [10.586, 10.371, 14.972], [5.515, 5.344, 6.483], [2.284, 7.912, 8.208], [5.143, 9.716, 10.16], [2.138, 6.531, 7.385], [2.01, 1.713, 7.354], [8.775, 10.233, 8.947], [1.644, 7.935, 11.17], [0.43, 5.125, 10.957], [8.258, 3.746, 10.57], [3.814, 0.082, 8.234], [1.738, 9.137, 7.311], [0.249, 5.284, 9.357], [0.563, 1.384, 12.446], [5.226, 6.546, 10.359], [1.62, 1.319, 17.088], [6.436, 9.505, 11.07], [0.465, 4.179, 5.646], [3.65, 2.209, 5.369], [5.405, 6.8, 15.296], [7.696, 10.078, 22.627], [2.448, 3.067, 22.644], [7.988, 8.103, 18.582], [2.448, 10.072, 22.632], [4.891, 6.564, 22.693], [0.436, 10.156, 17.15], [6.32, 3.067, 21.153], [10.135, 3.071, 22.69], [7.695, 3.074, 22.62], [1.075, 10.072, 21.161], [10.137, 6.574, 22.684], [2.512, 1.297, 14.216], [6.701, 5.201, 16.808], [7.658, 9.635, 14.708], [6.885, 0.976, 16.614], [7.729, 4.774, 18.529], [10.659, 6.733, 17.266], [2.447, 6.574, 22.643], [4.891, 3.062, 22.688], [1.077, 3.074, 21.17], [2.59, 4.842, 18.529], [9.064, 6.339, 18.607], [10.46, 4.822, 20.875], [2.804, 8.377, 18.658], [2.484, 8.32, 20.681], [4.294, 8.323, 17.122], [9.612, 1.007, 17.793], [1.305, 9.932, 18.992], [7.732, 8.322, 20.676], [10.747, 2.868, 17.14], [10.458, 8.323, 20.869], [0.913, 4.785, 17.188], [2.487, 4.824, 20.688], [8.99, 8.322, 22.258], [3.74, 1.315, 22.266], [7.759, 1.508, 18.336], [1.301, 6.714, 18.982], [7.734, 4.83, 20.672], [3.001, 1.526, 18.6], [4.89, 10.064, 22.691], [6.528, 6.547, 19.072], [10.137, 10.072, 22.684], [8.987, 1.322, 22.255], [7.73, 1.323, 20.669], [9.602, 8.648, 17.564], [3.589, 5.455, 16.719], [10.459, 1.325, 20.871], [5.204, 1.315, 20.869], [6.883, 10.052, 18.844], [3.197, 7.776, 14.73], [5.209, 4.818, 20.878], [3.739, 8.314, 22.266], [6.678, 3.078, 19.036], [5.135, 6.512, 17.481], [8.987, 4.822, 22.258], [5.288, 10.166, 17.372], [6.321, 10.068, 21.158], [1.259, 3.04, 18.999], [8.864, 3.346, 17.733], [4.338, 1.283, 17.18], [2.484, 1.327, 20.681], [5.207, 8.316, 20.875], [3.818, 6.558, 19.0], [7.697, 6.573, 22.637], [9.066, -0.055, 12.436], [1.078, 6.573, 21.166], [6.326, 6.568, 21.163], [3.742, 4.815, 22.271], [3.732, 5.72, 14.603], [3.525, 3.792, 14.441], [3.79, 3.341, 18.735], [0.249, 2.576, 15.073], [10.341, 4.957, 13.646], [0.822, 6.774, 15.255], [5.256, 9.765, 15.343], [0.983, 1.293, 14.177], [6.578, 0.296, 12.038], [7.737, 1.623, 13.983], [1.873, 7.861, 15.395], [9.056, 6.254, 16.031], [7.828, 6.312, 13.965], [6.445, 0.61, 14.842], [5.954, 8.276, 12.032], [6.958, 7.826, 16.894], [9.681, 6.42, 14.288], [5.182, 1.703, 14.242], [7.238, 6.503, 15.591], [10.501, 3.598, 14.052], [1.634, 8.41, 16.876], [4.55, 8.341, 15.318], [4.51, 6.078, 12.84], [9.259, 9.585, 14.098]]}, "run_times": ["melt and quench of 2 cells with the learned potential PET-MAD, 64 runs (164 atoms): 3,076 to 6,267 s each on 4 vCPUs (AMD EPYC).", "r²SCAN relaxation, 128 runs (164 atoms): 103 to 547 s each on 16 vCPUs (AMD EPYC, Intel Xeon).", "HSE06 single point, 4 runs (164 atoms): 415 to 1,285 s each on 16 vCPUs (AMD EPYC, Intel Xeon)."]}